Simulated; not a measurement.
{"fragment": "CH2C(O)CHCCH", "formula": "C5H4O", "face": "RuAl(110)", "about": "Part of a network of reactions for the thermal atomic layer deposition of RuAl on itself. The slab was cut from the crystal at rev-vdW-DF2's lattice (a = 2.993 Å), and is 6.3 Å thick, with its lowest 50% of atoms held and Al and Ru outermost. In rev-vdW-DF2 its surface energy is 42% above that of the lowest face that was tried, (100), at chemical potentials midway between those of the film's equilibria with its two neighbouring solids. In rev-vdW-DF2's tests of this slab with Cl, CO and an adatom, a finer k-mesh than the energies' moved an energy of adsorption by up to 0.007 eV (0.4%), a wider cell (where the site was the same) by 0.01 eV (0.6%), and more held layers by 0.05 eV (2.7%), where the percentages are of those energies' mean size. The clean slab has no moment in rev-vdW-DF2, but r²SCAN+rVV10 has a magnetic state that is 1 meV an atom lower, which isn't used.", "method": "Plane-wave PAW DFT. rev-vdW-DF2 made the structures and vibrations, from starts that learned potentials proposed, and r²SCAN+rVV10, optB88-vdW and RPBE are single points on those structures. optB88-vdW is close kin to rev-vdW-DF2, so their agreement shows little, and RPBE has no dispersion, so it binds large fragments too weakly. A star marks what is adsorbed. Each fragment is alone in its cell on a clean face, where a film that grows is crowded and rough. Energies are electronic, with no zero-point energy unless they say so. The slab is Al32Ru32, with its lowest 32 atoms held, in a cell of 1.01 nm² by 22.5 Å, with a dipole correction. Its k-mesh is 2×2 shifted for structures and 3×3 for energies, which are extrapolated from a Gaussian smearing of 0.2 eV. Each energy had a search for lower electronic states. rev-vdW-DF2's also tested for a magnet, and the other methods have spin only where it found one. Free molecules and solids were relaxed in rev-vdW-DF2 too, in cells and meshes of their own, and each method has one cutoff for them and the slab. Atoms count as bonded within 1.22 times the sum of their covalent radii plus 0.1 Å, and hollows of different stacking aren't told apart. Wavenumbers are with the slab held still, so by the reduced mass the stretch of a bond to one of its atoms is too low, by up to about half where that atom is much the lighter.", "search": "The learned potential PET-MAD relaxed 112 starts, which were made by docking it at random sites. It then tried 96 changes to the lowest. Another learned potential relaxed 144 more starts. DFT relaxed 5 of the proposed structures.", "known_errors": ["Against 9 binding energies of H, O and small molecules on Ru, Rh and Ir, derived from measurements, the mean absolute error was 0.33 eV (29% of the mean size) in rev-vdW-DF2, 0.49 (43%) in r²SCAN+rVV10, 0.33 (29%) in optB88-vdW and 0.29 (25%) in RPBE. In rev-vdW-DF2, all of them were too strong. RPBE's error is mostly that of NH₃ and two alkanes, which it binds too weakly or not at all. In rev-vdW-DF2, 7 differences between them of over 0.2 eV (0.61 on average) were 25% off, and 100% had the right sign. So rev-vdW-DF2 missed our pass mark (0.2 eV and 25%, with differences under 50% off and 85% right in sign). Trends between faces are barely tested. No measured case had a halogen, a precursor or a large ligand, or was on Mo or a compound.", "A random 75 early fragments were searched again, about three times as hard and from another seed. In rev-vdW-DF2 that found a state over 0.1 eV lower (3% of a mean formation energy) in 6 of them, by at most 0.8 eV. The larger ones among them had had about 50 to 65 starts on PET-MAD, where later ones have 112."], "formation_energy_eV": {"reaction": "5 CH4(g) + H2O(g) → CH2C(O)CHCCH* + 9 H2(g)", "rev-vdW-DF2": 4.78, "r²SCAN+rVV10": 5.26, "optB88-vdW": 4.82, "RPBE": 6.93, "range": "2.15 eV, 39% of their mean size (0.48 eV without RPBE)", "signs": "agree"}, "in_rev-vdW-DF2": {"bonded": "C to 2 Ru; C to 1 Al and 1 Ru; C to 1 Al; C to 1 Ru (×2); O to 1 Al and 1 Ru", "bonds_to_the_slab_Å": {"C1–Ru(s)": [2.07, 2.16], "C3–Ru(s)": [2.04], "C3–Al(s)": [2.22], "C4–Al(s)": [2.45], "C6–Ru(s)": [2.14], "C7–Ru(s)": [2.25], "O10–Al(s)": [1.87], "O10–Ru(s)": [2.31]}, "own_bonds_Å": {"C1–C3": 1.4, "C3–C4": 1.41, "C4–C6": 1.46, "C6–C7": 1.42, "C6–O10": 1.38}, "bader_charge_e": -1.72, "bader_charges_e": {"C1": -0.34, "C3": -0.49, "C4": -0.14, "C6": 0.43, "C7": -0.15, "O10": -1.24}, "work_function_eV": {"clean": 4.91, "with_it": 4.47}, "d_band_centre_of_the_bonded_atoms_when_clean_eV": -0.83, "largest_move_of_a_slab_atom_Å": 0.25, "wavenumbers_cm-1": "98 175 215 277 288 313 339 397 449 473 513 577 615 687 719 798 834 897 933 993 1028 1217 1247 1340 1427 1440 2950 3015 3020 3105", "poses_and_their_eV_above_it_on_the_structures_mesh": [["C to 2 Ru; C to 1 Al and 1 Ru; C to 1 Al; C to 1 Ru (×2); O to 1 Al and 1 Ru", 0.0], ["C to 2 Al and 1 Ru (×2); C to 1 Ru (×3); O to 1 Al and 1 Ru", 0.12], ["C to 1 Al and 2 Ru (×2); C to 1 Al; C to 1 Ru; O to 1 Al", 0.15], ["C to 2 Al and 1 Ru (×2); C to 1 Ru (×3); O to 1 Al and 1 Ru", 0.16]], "structure_Å": "C1 0.00 0.00 1.61; H2 -0.36 0.55 2.49; C3 0.24 -1.38 1.61; C4 1.28 -2.21 2.07; H5 2.05 -1.77 2.72; C6 1.34 -3.66 1.94; C7 2.53 -4.35 2.28; H8 3.29 -3.82 2.87; H9 2.45 -5.42 2.48; O10 0.21 -4.35 1.56; Ru(s) -1.10 -1.10 0.10; Ru(s) 0.63 1.27 0.09; Al(s) 1.62 -1.14 -0.11; Ru(s) 2.53 -3.58 0.16; Al(s) -0.42 -3.53 0.00; Ru(s) 0.64 -6.02 0.03"}, "run_times": ["a search for a fragment's poses with the learned potential PET-MAD (74 atoms): 620 s on 16 vCPUs (Intel Xeon).", "relaxations with a learned potential, and not DFT (74 atoms): 24 s on one shared H100.", "rev-vdW-DF2 relaxation of a slab, 6 runs (64 to 74 atoms): 22 to 175 s each on 16 vCPUs (AMD EPYC, Intel Xeon).", "rev-vdW-DF2 single point on a slab, with a search for lower electronic states, 3 runs (64 to 74 atoms): 40 to 566 s each on 16 vCPUs (AMD EPYC, Intel Xeon).", "r²SCAN+rVV10 single point on a slab, with a search for lower electronic states, 2 runs (64 to 74 atoms): 60 to 184 s each on 16 vCPUs (AMD EPYC, Intel Xeon).", "optB88-vdW single point on a slab, with a search for lower electronic states, 2 runs (64 to 74 atoms): 36 to 61 s each on 16 vCPUs (AMD EPYC, Intel Xeon).", "RPBE single point on a slab, with a search for lower electronic states, 2 runs (64 to 74 atoms): 22 to 51 s each on 16 vCPUs (Intel Xeon).", "rev-vdW-DF2 force constants of an adsorbate by finite differences in the DFT code, 2 runs (74 atoms): 400 to 444 s each on 16 vCPUs (Intel Xeon)."]}